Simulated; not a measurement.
{"material": "ZrO2 with La on 3.12% of the cation sites, Ga on 3.12% of the cation sites and compensating vacancies on 1.56% of the O sites, stress-free", "series": ["ZrO2 with 1 La on cation sites, 1 X on cation sites and 1 anion vacancy, in a cell of 32 formula units, stress-free: the element X changes", "Fluorite oxides with 1 La on cation sites, 1 Ga on cation sites and 1 anion vacancy, in a cell of 32 formula units, stress-free: the host changes", "ZrO2 with 1 X on cation sites, 1 Ga on cation sites and 1 anion vacancy, in a cell of 32 formula units, stress-free: the element X changes", "ZrO2 with n La on cation sites, n Ga on cation sites and n anion vacancies, in a cell of 32 formula units, stress-free: the number n changes"], "method": "Plane-wave PAW DFT in our DFT code, with static nuclei, in a neutral periodic cell of 32 formula units, Zr30LaGaO63. Structures were searched with the learned potential PET-MAD, which also proposed the steps, and relaxed on r²SCAN+rVV10's forces at the k-point (¼, ¼, ¼). Values in r²SCAN, PBEsol and LDA are each relaxed again in that functional, on its own lattice, and HSE06's are single points on the r²SCAN+rVV10 structures. Energies, gaps and charges are taken on four k-points that include Γ, after a search for lower electronic states, which also tries spin in the main method, and in the others if the gap is narrow. A gap is between the last filled and the first empty level there, a defect's included. The smooth cutoff is centred at 570 eV, or 510 eV in HSE06. The cell's edges are free and its angles held. The polar phase's long axis is a, its polar and spacer layers alternate along b, and its polar axis is c. Space groups are those of the pure oxides. The starting state was tested for a plateau by relaxing its atoms further, towards 0.001 eV/Å, and then its cell if they moved, and any fall of over 0.5 meV per formula unit was kept. The reversed states and any minimum on a route weren't tested so. The cations are in one fixed quasi-random arrangement. Coordinations are Hoppe's effective ones, with their weighted bond lengths. The dopants' and vacancies' sites aren't searched again in the reversed state, so it can differ in energy. Uniform reversal is a climbing elastic band on which the rows of anions along c are held in step, as is the ions' net shift along a and b. The atoms are otherwise free. A barrier is its top over the starting state. That top wasn't tested for a second unstable direction, so a lower way may lie beside it. The polarisation is half the charge that a reversal moves along c, by Berry phases. Those phases, and the images' and the reversed state's energies, are at (¼, ¼, ¼). The steepest slope is the field along c at which the band's own path would run downhill throughout. Nothing is relaxed in a field, so it only estimates the intrinsic coercive field. Real films switch by nuclei and moving walls, at lower fields. The free path holds no atoms, and its barrier depends on the cell's size. It was searched with PET-MAD, on which its way between the saddles rests. The other methods have only the saddle that is highest in the main one.", "known_errors": ["The checks against measurements give mean differences, for r²SCAN+rVV10 unless another method is named. Our marks were set beforehand. A value's is in brackets, and changes between compositions or stresses have to be within 50% of their size, with 80% going the right way.", "The polarisation by the tetragonal route, against spontaneous ones inferred from Y-doped HfO2 films: 12% off on 3 values (mark 20%). This met our marks.", "That polarisation, against √3 times the remanent one of (111) HfO2 films with Ce, Y or Zr: 2.1 times as large on 5 values (mark 20%); the changes are 46% off; 2 of 2 go the right way. This missed our marks. A remanent value counts only the part of a film that is polar and switches.", "The steepest slope of a uniform reversal's energy against its polarisation, on the route where it's least, against the coercive fields along c of (111) HfO2 films with Ce, Y or Zr: 7.7 times as large on 5 values (mark 50%). This missed our marks. Films switch by nuclei and moving walls.", "Barriers have no measured values. Other dopants weren't checked, nor the effects of vacancies or strain.", "VASP's r²SCAN+rVV10 differs by 4% on 22 barriers (of 74 meV per formula unit on average).", "In undoped crystals, on 24 barriers (of 106 meV per formula unit on average), the differences from the RPA are 5% for r²SCAN+rVV10, 7% for r²SCAN, 5% for PBEsol, 9% for LDA and 12% for HSE06.", "The free path is searched twice, the second time harder, and the lower sound one is kept. ", "Our DFT code warns that the Berry phases' mesh is coarse, but 2×2×4 k-points changed 15 polarisations by 0.3% at most.", "Another quasi-random arrangement of the dopants changed 48 uniform barriers by 11% on average, and 37 meV per formula unit at most."], "doubts": ["Some of these results are doubtful; see the notes after them."], "starting_state": {"r²SCAN+rVV10": {"a_b_c_A": [5.273, 5.052, 5.103], "volume_per_cation_site_A3": 33.98, "by_element": {"La": {"coordination": 6.4, "bond_A": 2.414, "bader_charge_e": 2.12}, "Zr": {"coordination": 6.7, "bond_A": 2.143, "bader_charge_e": 2.69}, "Ga": {"coordination": 4.8, "bond_A": 1.968, "bader_charge_e": 1.99}, "O": {"coordination": 3.3, "bond_A": 2.139, "bader_charge_e": -1.34}}, "mean_anion_shifts_from_fluorite_A": {"tetragonal_along_a": 0.344, "polar_along_c": 0.281, "antipolar_along_c": 0.306}}, "gap_eV": {"r²SCAN+rVV10": 3.93, "HSE06": 5.01}}, "uniform_reversal": {"by the tetragonal structure": {"motion": "The threefold oxygens go back through their fluorite sites, and the same layers end polar.", "barrier_meV_per_formula_unit": {"r²SCAN+rVV10": 26.9, "r²SCAN": 22.5, "PBEsol": 23.7, "LDA": 24.9, "HSE06": 19.1}, "polarisation_uC_per_cm2": {"r²SCAN+rVV10": 47.6, "r²SCAN": 45.3, "PBEsol": 48.0, "LDA": 50.0}, "steepest_slope_as_a_field_there_and_back_MV_per_cm": {"r²SCAN+rVV10": [8.3, 5.6], "r²SCAN": [7.4, 5.2], "PBEsol": [7.7, 5.4], "LDA": [9.3, 8.6]}, "reversed_state's_energy_meV_per_formula_unit": {"r²SCAN+rVV10": 20.5, "r²SCAN": 16.6, "PBEsol": 16.6, "LDA": 19.7}, "r²SCAN+rVV10": {"tetragonal_minimum": "yes", "note": "A structure on the way lies below both polar states, so they're only metastable against it.", "anions'_mean_travel_against_the_cations_A": 0.52, "effective_charge_of_an_anion_over_that_travel_e": -1.97, "images": {"charge_switched_uC_per_cm2": [0.0, 6.2, 12.0, 19.1, 29.8, 40.5, 51.6, 60.7, 68.0, 74.7, 81.1, 88.7, 95.3], "energy_meV_per_formula_unit": [0.0, 6.9, 15.3, 19.1, 15.5, 4.7, -3.9, 2.0, 14.2, 23.7, 26.9, 23.7, 20.5], "largest_force_left_eV_per_A": 0.08}}, "top": {"r²SCAN+rVV10": {"a_b_c_A": [5.265, 5.1, 5.108], "volume_per_cation_site_A3": 34.28, "by_element": {"La": {"coordination": 6.6, "bond_A": 2.372, "bader_charge_e": 2.13}, "Zr": {"coordination": 6.3, "bond_A": 2.135, "bader_charge_e": 2.69}, "Ga": {"coordination": 4.4, "bond_A": 1.943, "bader_charge_e": 2.0}, "O": {"coordination": 3.2, "bond_A": 2.134, "bader_charge_e": -1.34}}, "mean_anion_shifts_from_fluorite_A": {"tetragonal_along_a": 0.323, "polar_along_c": -0.157, "antipolar_along_c": -0.14}}, "gap_eV": {"r²SCAN+rVV10": 3.97, "HSE06": 5.05}}}, "with the layers changing roles": {"motion": "The spacer layers turn polar as the polar ones turn into spacers. Halfway is the Pbcn structure, or the tetragonal one where the antipolar shift vanishes.", "barrier_meV_per_formula_unit": {"r²SCAN+rVV10": 33.5, "r²SCAN": 29.4, "PBEsol": 31.0, "LDA": 31.4, "HSE06": 27.0}, "polarisation_uC_per_cm2": {"r²SCAN+rVV10": 47.5, "r²SCAN": 45.2, "PBEsol": 47.9, "LDA": 50.0}, "steepest_slope_as_a_field_there_and_back_MV_per_cm": {"r²SCAN+rVV10": [9.6, 6.2], "r²SCAN": [8.3, 6.1], "PBEsol": [8.9, 6.0], "LDA": [10.1, 5.3]}, "reversed_state's_energy_meV_per_formula_unit": {"r²SCAN+rVV10": 18.1, "r²SCAN": 14.7, "PBEsol": 16.3, "LDA": 19.6}, "antipolar_shift_near_halfway_A": {"r²SCAN+rVV10": 0.02, "r²SCAN": 0.01, "PBEsol": 0.01, "LDA": 0.02}, "r²SCAN+rVV10": {"anions'_mean_travel_against_the_cations_A": 0.52, "effective_charge_of_an_anion_over_that_travel_e": -1.97, "images": {"charge_switched_uC_per_cm2": [0.0, 5.4, 10.2, 15.7, 21.9, 28.7, 37.5, 46.1, 56.0, 64.2, 71.4, 77.8, 84.0, 89.6, 95.1], "energy_meV_per_formula_unit": [0.0, 4.6, 14.4, 22.1, 28.4, 30.2, 27.4, 21.3, 17.4, 23.3, 31.1, 33.5, 29.1, 21.8, 18.1], "largest_force_left_eV_per_A": 0.06}}, "top": {"r²SCAN+rVV10": {"a_b_c_A": [5.258, 5.1, 5.107], "volume_per_cation_site_A3": 34.24, "by_element": {"La": {"coordination": 6.5, "bond_A": 2.384, "bader_charge_e": 2.13}, "Zr": {"coordination": 6.3, "bond_A": 2.133, "bader_charge_e": 2.69}, "Ga": {"coordination": 4.7, "bond_A": 1.974, "bader_charge_e": 2.01}, "O": {"coordination": 3.2, "bond_A": 2.133, "bader_charge_e": -1.34}}, "mean_anion_shifts_from_fluorite_A": {"tetragonal_along_a": 0.32, "polar_along_c": -0.135, "antipolar_along_c": 0.14}}, "gap_eV": {"r²SCAN+rVV10": 3.96, "HSE06": 5.05}}}, "across the cation planes": {"motion": "The threefold oxygens go on through a plane of cations, by the Pbcm structure. That moves charge the opposite way to the other two routes.", "barrier_meV_per_formula_unit": {"r²SCAN+rVV10": 120.0, "r²SCAN": 130.7, "PBEsol": 123.3, "LDA": 120.7, "HSE06": 148.5}, "polarisation_uC_per_cm2": {"r²SCAN+rVV10": 66.1, "r²SCAN": 67.8, "PBEsol": 66.4, "LDA": 66.2}, "steepest_slope_as_a_field_there_and_back_MV_per_cm": {"r²SCAN+rVV10": [13.6, 13.3], "r²SCAN": [14.5, 13.9], "PBEsol": [14.0, 13.8], "LDA": [14.2, 14.2]}, "reversed_state's_energy_meV_per_formula_unit": {"r²SCAN+rVV10": -1.1, "r²SCAN": -2.7, "PBEsol": -2.1, "LDA": -0.9}, "r²SCAN+rVV10": {"anions'_mean_travel_against_the_cations_A": 0.703, "effective_charge_of_an_anion_over_that_travel_e": -2.02, "images": {"charge_switched_uC_per_cm2": [0.0, 8.1, 19.3, 32.9, 48.9, 66.0, 85.6, 101.7, 114.3, 124.5, 132.2], "energy_meV_per_formula_unit": [0.0, 7.7, 35.1, 72.5, 105.8, 120.0, 101.4, 65.2, 30.2, 5.7, -1.1], "largest_force_left_eV_per_A": 0.05}}, "top": {"r²SCAN+rVV10": {"a_b_c_A": [5.297, 5.009, 5.017], "volume_per_cation_site_A3": 33.28, "by_element": {"La": {"coordination": 6.3, "bond_A": 2.435, "bader_charge_e": 2.12}, "Zr": {"coordination": 6.1, "bond_A": 2.126, "bader_charge_e": 2.67}, "Ga": {"coordination": 4.8, "bond_A": 1.967, "bader_charge_e": 1.99}, "O": {"coordination": 3.0, "bond_A": 2.111, "bader_charge_e": -1.34}}, "mean_anion_shifts_from_fluorite_A": {"tetragonal_along_a": 0.338, "polar_along_c": 0.619, "antipolar_along_c": 0.632}}, "gap_eV": {"r²SCAN+rVV10": 3.96, "HSE06": 5.0}}}}, "easiest_uniform_route": {"r²SCAN+rVV10": "by the tetragonal structure", "r²SCAN": "by the tetragonal structure", "PBEsol": "by the tetragonal structure", "LDA": "by the tetragonal structure", "HSE06": "by the tetragonal structure"}, "lowest_free_path_found": {"search": "PET-MAD relaxed 14 paths, towards 3 reversed states. The one that was kept, by its r²SCAN+rVV10 top, began as the route with the layers changing roles, taken as a moving front. It has 2 high summits in PET-MAD, of which r²SCAN+rVV10 refined 1.", "barrier_meV_per_formula_unit": {"r²SCAN+rVV10": 22.3, "r²SCAN": 18.3, "PBEsol": 20.4, "LDA": 22.7, "HSE06": 15.0}, "r²SCAN+rVV10": {"barrier_eV_per_cell": 0.71, "barrier_over_the_lowest_uniform_one": 0.83, "rows_of_oxygen_at_the_top": {"under a fifth of the way": 1, "on their way": 5, "over four fifths of the way": 10}}, "top": {"r²SCAN+rVV10": {"a_b_c_A": [5.259, 5.101, 5.111], "volume_per_cation_site_A3": 34.28, "by_element": {"La": {"coordination": 6.3, "bond_A": 2.388, "bader_charge_e": 2.13}, "Zr": {"coordination": 6.4, "bond_A": 2.135, "bader_charge_e": 2.69}, "Ga": {"coordination": 4.1, "bond_A": 1.907, "bader_charge_e": 2.0}, "O": {"coordination": 3.2, "bond_A": 2.132, "bader_charge_e": -1.34}}, "mean_anion_shifts_from_fluorite_A": {"tetragonal_along_a": 0.334, "polar_along_c": -0.156, "antipolar_along_c": 0.167}}, "gap_eV": {"r²SCAN+rVV10": 4.05, "HSE06": 5.14}}}, "changes": {"from": "ZrO2, stress-free", "the barrier to uniform reversal by the tetragonal structure, in meV per formula unit": {"r²SCAN+rVV10": -15.3, "r²SCAN": -18.3, "PBEsol": -17.8, "LDA": -14.1, "HSE06": -22.0, "methods_agree_on_the_sign": "yes"}, "the barrier to uniform reversal with the layers changing roles, in meV per formula unit": "Not compared, as the two cases' bands pass by different structures halfway.", "the barrier to uniform reversal across the cation planes, in meV per formula unit": {"r²SCAN+rVV10": -9.1, "r²SCAN": -11.7, "PBEsol": -11.5, "LDA": -10.0, "HSE06": -15.3, "methods_agree_on_the_sign": "yes"}, "the barrier on the lowest free path found, in meV per formula unit": {"r²SCAN+rVV10": -19.9, "r²SCAN": -22.5, "PBEsol": -21.2, "LDA": -15.6, "HSE06": -25.9, "methods_agree_on_the_sign": "yes", "note": "The two paths lead to different reversed states, by different routes, which the methods can rank differently. The two paths differ in kind, as only one has its rows in step at its top."}, "the polarisation that reverses by the tetragonal structure, in μC/cm²": {"r²SCAN+rVV10": -6.1, "r²SCAN": -6.4, "PBEsol": -6.5, "LDA": -6.4, "methods_agree_on_the_sign": "yes"}, "the polarisation that reverses across the cation planes, in μC/cm²": {"r²SCAN+rVV10": -0.4, "r²SCAN": 0.0, "PBEsol": 0.2, "LDA": 0.1, "methods_agree_on_the_sign": "too close to tell"}}, "r²SCAN+rVV10_structure_at_the_top_by_the_tetragonal_structure": {"cell_A": [[10.529, 0.0, 0.0], [0.0, 10.199, 0.0], [0.0, 0.0, 10.215]], "fractional_positions": {"La": "0.9958 0.9998 0.0239", "Zr": "0.9962 0.0104 0.5319; 0.0097 0.2461 0.2756; 0.0132 0.2534 0.7744; 0.9919 0.5091 0.0351; 0.9895 0.5007 0.5198; 0.0053 0.7442 0.2886; 0.0275 0.7322 0.7656; 0.2589 0.0059 0.2772; 0.2619 0.0130 0.7795; 0.2409 0.2520 0.0291; 0.2435 0.2565 0.5195; 0.2697 0.5115 0.7849; 0.2372 0.7369 0.0415; 0.2459 0.7496 0.5199; 0.4884 0.0075 0.0296; 0.4847 0.0081 0.5311; 0.5081 0.2434 0.2786; 0.5107 0.2544 0.7786; 0.4894 0.5114 0.0343; 0.4849 0.5036 0.5233; 0.5071 0.7421 0.2824; 0.5172 0.7486 0.7790; 0.7563 0.0081 0.2826; 0.7436 0.0167 0.7661; 0.7372 0.2437 0.0289; 0.7416 0.2532 0.5255; 0.7566 0.5050 0.2773; 0.7671 0.5140 0.7813; 0.7361 0.7438 0.0375; 0.7496 0.7549 0.5325", "Ga": "0.2606 0.4972 0.2747", "O": "0.1460 0.1198 0.1557; 0.1067 0.1219 0.4006; 0.1474 0.1166 0.6449; 0.1178 0.1298 0.8901; 0.0715 0.3452 0.1077; 0.1649 0.3699 0.3658; 0.0808 0.3532 0.6130; 0.1781 0.3616 0.8668; 0.1441 0.5972 0.1682; 0.0961 0.6340 0.4224; 0.1534 0.6193 0.6601; 0.1189 0.6158 0.9105; 0.0899 0.8343 0.1346; 0.1648 0.8649 0.3749; 0.0900 0.8562 0.6202; 0.1522 0.8658 0.8760; 0.3914 0.1412 0.1518; 0.3563 0.1287 0.4029; 0.3942 0.1439 0.6521; 0.3600 0.1435 0.9032; 0.3290 0.4055 0.1251; 0.4130 0.3782 0.3834; 0.3293 0.4026 0.6246; 0.4274 0.4057 0.8733; 0.3934 0.6500 0.1440; 0.3461 0.6211 0.3903; 0.4039 0.6472 0.6437; 0.3657 0.6485 0.8986; 0.3272 0.9044 0.1145; 0.4119 0.8836 0.3816; 0.3342 0.9007 0.6232; 0.4272 0.9049 0.8643; 0.6386 0.1088 0.1481; 0.6055 0.1120 0.3988; 0.6388 0.1275 0.6456; 0.6043 0.1209 0.8987; 0.5784 0.3533 0.1209; 0.6671 0.3543 0.3695; 0.5819 0.3651 0.6229; 0.6792 0.3578 0.8675; 0.6367 0.6113 0.1547; 0.6035 0.6127 0.4027; 0.6546 0.6296 0.6557; 0.6153 0.6182 0.9040; 0.5763 0.8532 0.1250; 0.6656 0.8562 0.3797; 0.5972 0.8763 0.6364; 0.6885 0.8663 0.8836; 0.8790 0.1492 0.1585; 0.8573 0.1346 0.4056; 0.8929 0.1388 0.6498; 0.8531 0.1338 0.8920; 0.8243 0.4061 0.1097; 0.9134 0.3947 0.3666; 0.8301 0.3990 0.6212; 0.9304 0.4125 0.8634; 0.8900 0.6365 0.1558; 0.8496 0.6336 0.4028; 0.9027 0.6321 0.6479; 0.8707 0.6637 0.8997; 0.8279 0.8878 0.1346; 0.9114 0.8912 0.3882; 0.8509 0.8878 0.6533"}}, "notes_on_the_results": {"doubts": ["On the free path HSE06 has only a point at the r²SCAN+rVV10 top, and is much lower there. Its own top may lie elsewhere on that path and be higher."]}, "run_times": ["tighter r²SCAN+rVV10 relaxations of the phases in our DFT code, 12 runs (95 atoms): 57 to 224 s each on 8 vCPUs (AMD EPYC, Intel Xeon).", "one route's r²SCAN+rVV10 relaxations and elastic bands in our DFT code, with starts and steps from PET-MAD, 3 runs (95 atoms): 634 to 2,172 s each on 8 vCPUs (AMD EPYC, Intel Xeon).", "a search for paths with PET-MAD, and its r²SCAN+rVV10 saddles in our DFT code, 2 runs (95 atoms): 1,382 to 1,906 s each on 16 vCPUs (Intel Xeon, Intel Xeon Platinum 8488C).", "r²SCAN+rVV10 single points in our DFT code, with a search for lower electronic states and Bader charges (95 atoms): 812 s on 16 vCPUs (AMD EPYC).", "the phases, bands and saddle relaxed again in r²SCAN, in our DFT code, with steps from PET-MAD (95 atoms): 1,801 s on 8 vCPUs (AMD EPYC).", "tighter r²SCAN relaxations of the phases in our DFT code (95 atoms): 415 s on 8 vCPUs (Intel Xeon).", "r²SCAN single points in our DFT code, with a search for lower electronic states (95 atoms): 336 s on 16 vCPUs (Intel Xeon).", "the phases, bands and saddle relaxed again in PBEsol, in our DFT code, with steps from PET-MAD (95 atoms): 1,231 s on 8 vCPUs (AMD EPYC).", "tighter PBEsol relaxations of the phases in our DFT code (95 atoms): 210 s on 8 vCPUs (AMD EPYC).", "PBEsol single points in our DFT code, with a search for lower electronic states (95 atoms): 77 s on 16 vCPUs (AMD EPYC).", "the phases, bands and saddle relaxed again in LDA, in our DFT code, with steps from PET-MAD (95 atoms): 1,709 s on 8 vCPUs (AMD EPYC).", "tighter LDA relaxations of the phases in our DFT code (95 atoms): 1,010 s on 8 vCPUs (Intel Xeon).", "LDA single points in our DFT code, with a search for lower electronic states (95 atoms): 584 s on 16 vCPUs (Intel Xeon).", "HSE06 single points in our DFT code, with a search for lower electronic states (95 atoms): 1,862 s on 16 vCPUs (Intel Xeon).", "r²SCAN+rVV10 single points in our DFT code, with a search for lower electronic states and Berry phases (95 atoms): 1,511 s on 16 vCPUs (AMD EPYC 9755).", "r²SCAN single points in our DFT code, with a search for lower electronic states and Berry phases (95 atoms): 2,502 s on 16 vCPUs (Intel Xeon).", "PBEsol single points in our DFT code, with a search for lower electronic states and Berry phases (95 atoms): 532 s on 16 vCPUs (AMD EPYC).", "LDA single points in our DFT code, with a search for lower electronic states and Berry phases (95 atoms): 347 s on 16 vCPUs (Intel Xeon).", "r²SCAN+rVV10 single points in our DFT code, with a search for lower electronic states, 2 runs (95 atoms): 76 to 244 s each on 16 vCPUs (AMD EPYC, Intel Xeon).", "HSE06 single points in our DFT code, with a search for lower electronic states, 2 runs (95 atoms): 12 to 13 s each on one H100."]}